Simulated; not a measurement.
{"formula": "Sc2Ru12Si7", "space_group": "P-6", "property": "relaxed structure and formation energy", "method": {"name": "r²SCAN", "program": "dft", "known_error": "On alloys and other crystals with few anions or none in our tests, it missed measured formation enthalpies by 0.05 eV per atom and volumes by 1.5% on average. Its competing phases and elements may have used any of our builds. Put on one zero, their energies agreed within 0.13 meV per atom in nine of ten, but about one magnetic run in fifty ended in another state."}, "notes": ["A learned potential took the relaxation's first steps, and DFT finished it. No distortion of lower symmetry was looked for, except any that an order of spins or orbitals brings, so the crystal may be unstable against one.", "The hull is built from a list of measured and predicted phases of these elements, in the same method. Most of those were relaxed by a learned potential and then loosely by DFT, which in a few left the potential's cell as it was.", "In our tests the cohesive energies of 22 transition metals missed by 0.4 eV per atom on average, and a compound carries its elements' errors in proportion.", "The states at the Fermi level are averaged over about 0.1 eV.", "A label such as Sc1 counts that element's sites, in the structure's order.", "The formation energy is relative to hcp Sc (ferromagnetic in r²SCAN, unlike the real metal; the moments lower that metal by about 40 meV per Sc atom), hcp Ru and diamond Si.", "Our list of phases has no other structure of this formula, so none was compared."], "structure": {"cell": {"a": 9.46, "c": 3.891}, "sites": [["Sc", "1a", 0, 0, 0], ["Sc", "1d", "1/3", "2/3", 0.5], ["Ru", "3j", 0.0965, 0.39, 0], ["Ru", "3j", 0.3879, 0.2107, 0], ["Ru", "3k", 0.0512, 0.7654, 0.5], ["Ru", "3k", 0.5543, 0.1248, 0.5], ["Si", "1e", "2/3", "1/3", 0], ["Si", "3j", 0.0789, 0.6251, 0], ["Si", "3k", 0.2644, 0.0429, 0.5]], "relaxed_in": "r²SCAN", "before_relaxation": {"source": "a calculated one from the Alexandria database", "space_group": "P-6", "cell": {"a": 9.534, "c": 3.906}, "sites": [["Sc", "1a", 0, 0, 0], ["Sc", "1d", "1/3", "2/3", 0.5], ["Ru", "3j", 0.0973, 0.3901, 0], ["Ru", "3j", 0.3877, 0.2115, 0], ["Ru", "3k", 0.0514, 0.7659, 0.5], ["Ru", "3k", 0.553, 0.1236, 0.5], ["Si", "1e", "2/3", "1/3", 0], ["Si", "3j", 0.0796, 0.6246, 0], ["Si", "3k", 0.2632, 0.043, 0.5]]}}, "values": {"formation_energy_eV_per_atom": -0.563, "energy_above_hull_meV_per_atom": 93, "cohesive_energy_eV_per_atom": 6.1, "band_gap_eV": 0.0, "states_at_fermi_level_per_eV_per_atom": 0.92, "unenhanced_sommerfeld_coefficient_mJ_per_K2_per_mol_of_atoms": 2.17, "density_g_per_cm3": 8.26, "volume_Å3_per_atom": 14.36, "magnetic_order": "none", "dimensions_of_bonding": 3, "is_polar": false, "nearest_neighbours_Å": {"Ru–Si": 2.29, "Sc–Si": 2.96}, "neighbours": {"Sc1": "6 Si at 3.03 Å and 12 Ru (6 at 3.16, 3 at 3.18 and 3 at 3.33 Å)", "Sc2": "6 Si at 2.96 Å and 9 Ru (6 at 3.13 and 3 at 3.24 Å)", "Ru1": "4 Si (1 at 2.31, 1 at 2.39 and 2 at 2.44 Å), 5 Ru (1 at 2.58, 2 at 2.78 and 2 at 3.01 Å) and 3 Sc (2 at 3.13 and 1 at 3.33 Å)", "Ru2": "4 Si (1 at 2.29, 1 at 2.36 and 2 at 2.41 Å), 7 Ru at 2.58 to 2.86 Å and 1 Sc at 3.18 Å [distorted cuboctahedron]", "Ru3": "4 Si (1 at 2.38, 2 at 2.44 and 1 at 2.45 Å), 5 Ru (2 at 2.72, 1 at 2.75 and 2 at 2.78 Å) and 3 Sc (2 at 3.16 and 1 at 3.24 Å) [distorted cuboctahedron]", "Ru4": "5 Si (1 at 2.45, 2 at 2.59 and 2 at 2.71 Å) and 9 Ru at 2.75 to 3.01 Å", "Si1": "9 Ru (3 at 2.29 and 6 at 2.59 Å) [tricapped trigonal prism]", "Si2": "7 Ru at 2.31 to 2.71 Å and 2 Sc at 2.96 Å", "Si3": "7 Ru at 2.38 to 2.45 Å and 2 Sc at 3.03 Å"}, "shortest_distances_of_other_pairs_Å": {"Si–Si": 3.47, "Sc–Sc": 3.89}, "lowest_mixture_of_other_formulas": [{"formula": "ScRu5Si4", "space_group": "C2/m", "share_of_atoms": 0.476, "formation_energy_eV_per_atom": -0.755, "structure_is_from": "our own calculations"}, {"formula": "ScRu4Si3", "space_group": "I4_1/amd", "share_of_atoms": 0.381, "formation_energy_eV_per_atom": -0.778, "structure_is_from": "our own calculations"}, {"formula": "Ru", "share_of_atoms": 0.143}], "energy_above_that_mixture_meV_per_atom": 93}, "notes_on_the_results": {"notes": ["The relaxed crystal is itself among the listed phases, one from Alexandria.", "No lower state came from starting with parallel or opposed spins."]}, "run_times": {"relaxation_and_ground_state": ["The learned potential PET-MAD, first guess at the structure, which DFT may not use (21 atoms): 13 s on 4 vCPUs (Intel Xeon).", "r²SCAN single point, 3 runs (21 atoms): from 18 s (144 k-points, light settings) to 41 s (54 k-points, spin-polarised) on 4 vCPUs (AMD EPYC), summing to 79 s.", "r²SCAN single point, 20 runs: from 13 s (21 atoms, 144 k-points, spin-polarised, light settings) to 2.5 min (42 atoms, 72 k-points, spin-polarised, light settings) on 16 vCPUs (AMD EPYC), summing to 13 min.", "r²SCAN relaxation (21 atoms, 160 k-points, 5 steps): 14 s on 16 vCPUs (AMD EPYC).", "r²SCAN single point with band energies (21 atoms, 250 k-points, bands at 113 k-points): 27 s on 16 vCPUs (AMD EPYC).", "Together these used 3.6 vCPU-hours."]}}